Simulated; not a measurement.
{"series": "Capture at the levels of Sc_Si–F_i in 4H-SiC", "what_changes": "the charge", "about": "These values are gathered from the members' own records, and the series may have further members that aren't given here. A pair of members is compared in the methods that have both. The methods disagree on it if two put it in opposite orders, each by more than any stated margin, and it's otherwise too close to tell if one is within that margin. Signs are counted likewise. A percentage is null where the mean size is within the margin. Agreement between methods doesn't show that they're right.", "quantities": [{"quantity": "the level above the valence band, in eV", "methods_and_checks": ["DFT, in supercells of 120 to 224 sites, with the screened hybrid HSE06, r²SCAN with 1/ε∞ of exact exchange (DD-r²SCAN), the middle-range hybrid HISS and plain r²SCAN. Each has its own band edges and its own curves, along the line between the two charges' minima. A small v is a vacancy. HSE06's levels passed their lab check, missing 55 measured ones, mostly in Si, Ge and GaN, by 0.13 eV on average (10% of the gap), while HISS's and r²SCAN's failed it. HSE06's differences within a host missed by 0.14 eV, nearly their own mean size, its only three in oxides were about 0.4 eV too shallow, and no gate oxide or silicon nitride was checked."], "members": [{"member": "(+1/0)", "note": "It lies on the quasi-cubic site of Si. Its own record has further notes.", "HSE06": 0.43, "DD-r²SCAN": 0.61, "HISS": 0.68, "r²SCAN": 0.18}, {"member": "(-1/-2)", "note": "It lies on the quasi-cubic site of Si. -1 is never the stable charge. Its own record has further notes.", "HSE06": 1.24, "DD-r²SCAN": 1.42, "HISS": 1.52, "r²SCAN": 0.96}], "agreement": {"margin": 0.03, "all methods": {"on_each_member's_sign": {"disagree": 0}, "on_each_pair's_order": {"disagree": 0}}, "DD-r²SCAN against HSE06": {"on_each_member's_sign": {"disagree": 0}, "on_each_pair's_order": {"disagree": 0}, "mean_difference": 0.18, "mean_absolute_difference_as_percent_of_the_mean_size": 21.6, "mean_absolute_difference_in_changes_between_members_as_percent_of_their_mean_size": 0.0}, "HISS against HSE06": {"on_each_member's_sign": {"disagree": 0}, "on_each_pair's_order": {"disagree": 0}, "mean_difference": 0.265, "mean_absolute_difference_as_percent_of_the_mean_size": 31.7, "mean_absolute_difference_in_changes_between_members_as_percent_of_their_mean_size": 3.7}, "r²SCAN against HSE06": {"on_each_member's_sign": {"disagree": 0}, "on_each_pair's_order": {"disagree": 0}, "mean_difference": -0.265, "mean_absolute_difference_as_percent_of_the_mean_size": 31.7, "mean_absolute_difference_in_changes_between_members_as_percent_of_their_mean_size": 3.7}}}, {"quantity": "the mean of the two charges' relaxation energies, in eV", "methods_and_checks": ["DFT, in supercells of 120 to 224 sites, with the screened hybrid HSE06, r²SCAN with 1/ε∞ of exact exchange (DD-r²SCAN), the middle-range hybrid HISS and plain r²SCAN. Each has its own band edges and its own curves, along the line between the two charges' minima. A small v is a vacancy. These missed their lab check: 20 in HSE06, mostly in GaN, were too large by 0.17 eV on average (53% of their mean), as an offset and not a factor, though changes within a host were good to 28%."], "members": [{"member": "(+1/0)", "note": "It lies on the quasi-cubic site of Si. Its own record has further notes.", "HSE06": 0.44, "DD-r²SCAN": 0.47, "HISS": 0.58, "r²SCAN": 0.35}, {"member": "(-1/-2)", "note": "It lies on the quasi-cubic site of Si. -1 is never the stable charge. Its own record has further notes.", "HSE06": 0.46, "DD-r²SCAN": 0.48, "HISS": 0.58, "r²SCAN": 0.35}], "agreement": {"margin": 0.03, "all methods": {"on_each_member's_sign": {"disagree": 0}, "on_each_pair's_order": {"agree": 0, "disagree": 0}}, "DD-r²SCAN against HSE06": {"on_each_member's_sign": {"disagree": 0}, "on_each_pair's_order": {"agree": 0, "disagree": 0}, "mean_difference": 0.025, "mean_absolute_difference_as_percent_of_the_mean_size": 5.6, "mean_absolute_difference_in_changes_between_members_as_percent_of_their_mean_size": null}, "HISS against HSE06": {"on_each_member's_sign": {"disagree": 0}, "on_each_pair's_order": {"agree": 0, "disagree": 0}, "mean_difference": 0.13, "mean_absolute_difference_as_percent_of_the_mean_size": 28.9, "mean_absolute_difference_in_changes_between_members_as_percent_of_their_mean_size": null}, "r²SCAN against HSE06": {"on_each_member's_sign": {"disagree": 0}, "on_each_pair's_order": {"agree": 0, "disagree": 0}, "mean_difference": -0.1, "mean_absolute_difference_as_percent_of_the_mean_size": 22.2, "mean_absolute_difference_in_changes_between_members_as_percent_of_their_mean_size": null}}}, {"quantity": "the classical barrier to capturing a hole, in eV, where the level is in the gap and the curves give one under 2.5", "methods_and_checks": ["DFT, in supercells of 120 to 224 sites, with the screened hybrid HSE06, r²SCAN with 1/ε∞ of exact exchange (DD-r²SCAN), the middle-range hybrid HISS and plain r²SCAN. Each has its own band edges and its own curves, along the line between the two charges' minima. A small v is a vacancy. These missed their lab check: half of 16 in HSE06 were 0.12 to 2.3 eV where the measured activation energy is under 0.09, so a high one doesn't show that the real capture is slow."], "members": [{"member": "(+1/0)", "note": "It lies on the quasi-cubic site of Si. Its own record has further notes. HSE06's, DD-r²SCAN's and HISS's rest on an extended curve.", "HSE06": 0.0, "DD-r²SCAN": 0.0, "HISS": 0.0, "r²SCAN": 0.03}, {"member": "(-1/-2)", "note": "It lies on the quasi-cubic site of Si. -1 is never the stable charge. Its own record has further notes. HSE06's is not found, as the level stops moving. HISS's rests on an extended curve. In HSE06 the carrier moves to other atoms on the way to the valence band, and the curves follow it."}]}]}